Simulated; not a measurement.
{"formula": "La11V4O26", "space_group": "P-1", "property": "magnetic moments under pressure", "method": {"name": "r²SCAN+U (U = 1 eV on V), from cells of slightly less and more volume with the shape and atoms relaxed, at 0 K", "program": "dft", "known_error": "In our tests of r²SCAN on three strongly magnetic metals, the net moment's fall with pressure was within 12% of the measured one in two of them, but three times too small in YFe₂, and in 29 crystals whose d ln m/d ln V was 1 or more, another meta-GGA found no magnetic order in half, and typically differed by a factor of two in the rest."}, "notes": ["The remaining notes are on the crystal's structure and ground state.", "r²SCAN+U can choose the wrong magnetic order, or give one to a crystal that really has none.", "A U can give moments to a compound with one d electron that really has none, as it does the metal SrVO₃, and VO₂, whose ions really pair."], "caution": "The crystal's structure or ground state is in some doubt; see the notes after the results.", "structure": {"cell": {"a": 7.085, "b": 10.19, "c": 10.285, "alpha": 77.72, "beta": 71.59, "gamma": 69.95}, "sites": [["La", "1a", 0, 0, 0], ["La", "2i", 0.0885, 0.6545, 0.8397], ["La", "2i", 0.2199, 0.0156, 0.5951], ["La", "2i", 0.3238, 0.3635, 0.3412], ["La", "2i", 0.3766, 0.0291, 0.1934], ["La", "2i", 0.48, 0.6694, 0.0464], ["V", "2i", 0.0985, 0.318, 0.8075], ["V", "2i", 0.2219, 0.7276, 0.4567], ["O", "2i", 0.0152, 0.9058, 0.7995], ["O", "2i", 0.0188, 0.4627, 0.6963], ["O", "2i", 0.0308, 0.2704, 0.4989], ["O", "2i", 0.103, 0.7355, 0.0642], ["O", "2i", 0.1746, 0.392, 0.9158], ["O", "2i", 0.196, 0.9056, 0.406], ["O", "2i", 0.2663, 0.2736, 0.1684], ["O", "2i", 0.2684, 0.1552, 0.7519], ["O", "2i", 0.3238, 0.6841, 0.5974], ["O", "2i", 0.3607, 0.6311, 0.3242], ["O", "2i", 0.3619, 0.9199, 0.0095], ["O", "2i", 0.443, 0.5797, 0.8663], ["O", "2i", 0.4503, 0.1078, 0.3851]], "relaxed_in": "r²SCAN+U (U = 1 eV on V)", "starting_structure": "a calculated one from the Materials Project"}, "values": {"log_moment_slope_with_log_volume": null, "hydrostatic_bulk_modulus_GPa": 92.4}, "ground_state": {"method": "r²SCAN+U", "program": "dft", "energy_above_hull_meV_per_atom": 0, "magnetic_order": "ferromagnetic", "kind_of_order_is_decided_in_this_method": false}, "notes_on_the_results": {"notes": ["With 2% less and more volume (steps of 0.02 in ln V), and the shape and atoms relaxed, in the same magnetic order, the pressure changes by +1.93 and −1.77 GPa, which is a bulk modulus of 92.4 GPa. Each 1% of volume changes a by 0.26%, b by 0.23% and c by 0.46%, and the angles too.", "The moments are too weak for a slope, at 0.032 μB per atom. From the squeezed cell to the stretched one, the integral of the spin density's size is 0.031, 0.032 and 0.032 μB per atom.", "The remaining notes are on the crystal's structure and ground state.", "The magnetic order is undecided, since the lowest states are too close to rank with confidence.", "The ground state's Fermi level lies less than 0.1 eV above a gap of about 2.6 eV, with 1 electron between them for every 41 atoms, and less than 0.1 eV below a gap of about 0.7 eV, with 1 hole between them for every 41 atoms. A functional without exact exchange, or a high symmetry, can spread out a carrier that the real crystal traps.", "The crystal comes out as a metal with its U, which suits insulators: a U favours moments, and an order of charges or orbitals that would open a gap can be missed."]}, "run_times": {"this_property": ["r²SCAN+U relaxation in a fixed cell, 11 runs (41 atoms, 144 k-points, spin-polarised): from 6.8 min (3 steps) to 13 min (7 steps) on 16 vCPUs (AMD EPYC), summing to 1.8 h."]}}